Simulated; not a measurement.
{"formula": "Hf2FeRu", "space_group": "P4/mmm", "property": "plasma frequency and Fermi velocity", "method": {"name": "r²SCAN", "program": "The DFT code and BoltzTraP2 26.3.1", "known_error": "In our tests on 28 metals, its plasma frequencies missed the measured ones by 13% in the median and were mostly too high, most of all in the magnets Fe and FeSn, at 1.7 and 2.6 times the measured."}, "notes": ["BoltzTraP2 interpolated the bands from 960 irreducible k-points. The sums over the Fermi surface are at 300 K, without spin–orbit coupling. The plasma frequency is Drude's, unscreened. All electrons are taken to have one mean free path λ, which isn't calculated. Correlations that make electrons heavier are left out.", "These are the figures of the magnetic order that is given, and can change much with that order.", "The remaining notes are on the crystal's structure and ground state.", "r²SCAN puts the magnetic metals Cr, Fe and Co too low in energy beside many of their compounds, so one that has been made can seem unstable, most of all where that element is among its competing phases.", "r²SCAN can give a metal moments that are too large, or that the real one lacks, and can choose the wrong order."], "values": {"plasma_frequency_eV": 3.65, "rms_fermi_velocity_1e5_m_per_s": 5.82, "resistivity_times_mean_free_path_1e-16_ohm_m2": 22.4, "lowest_plasma_frequency_eV": 3.25, "highest_plasma_frequency_eV": 3.83, "resistivity_times_mean_free_path_along_best_axis_1e-16_ohm_m2": 20.0, "resistivity_times_mean_free_path_along_worst_axis_1e-16_ohm_m2": 29.5}, "structure": {"cell": {"a": 3.195, "c": 6.343}, "sites": [["Hf", "2g", 0, 0, 0.2433], ["Fe", "1c", 0.5, 0.5, 0], ["Ru", "1d", 0.5, 0.5, 0.5]], "relaxed_in": "r²SCAN", "starting_structure": "a calculated one from the Alexandria database"}, "ground_state": {"method": "r²SCAN", "program": "dft", "energy_above_hull_meV_per_atom": 34, "magnetic_order": "antiferromagnetic"}, "notes_on_the_results": {"notes": ["The plasma frequency is 3.83 eV in the ab plane and 3.25 along c, with a root mean square of 3.65. On their own k-mesh, these sums have 0.24 states per eV and atom at the Fermi level.", "The resistivity times λ is 20.0 × 10⁻¹⁶ Ω m² in the ab plane and 29.5 along c, with a harmonic mean of 22.4."]}, "run_times": {"this_property": ["r²SCAN single point with band energies, 8 runs (8 atoms, 1,734 k-points, spin-polarised): from 20 s (bands at 180 k-points) to 69 s (bands at 320 k-points) on 16 vCPUs, summing to 4.9 min.", "BoltzTraP2, band interpolation and Boltzmann transport, 4 runs (8 atoms, 10 bands): from 8 s (72 irreducible k-points) to 18 s (960 irreducible k-points) on 4 vCPUs (AMD EPYC), summing to 48 s.", "Together these used 82 vCPU-minutes."]}}